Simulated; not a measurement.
{"material": "amorphous Al₀.₅Si₀.₅O₁.₂₇N₀.₃₂ on 4H-SiC", "family": "amorphous insulators on GaN and silicon carbide", "design": {"channel": "4H-SiC", "host": "Al", "guest": "Si", "share": 0.5, "nitrogen": 0.2}, "what": "one cell of amorphous Al₀.₅Si₀.₅O₁.₂₇N₀.₃₂", "formula": "Al24N16O60Si24", "method": "Quenched from the melt with the learned potential PET-MAD, which also gave the vibrations, and relaxed with its cell in r²SCAN (our DFT code). The gap with vibrations is from one snapshot, so its difference from the gap at rest is noisy. A gap is at Γ. It passes over one filled level for every 20 anions, and up to as many empty ones that are spread over fewer than ten atoms. The optical permittivity is from r²SCAN in VASP.", "check_against_measurements": {"summary": "Barriers for holes were compared with 18 photoemission values from three groups, mostly of simple oxides on GaN. A change of insulator within one group's values was 0.63 eV off, against 1.03 eV for predicting no change, but among the metal oxides alone it was hardly better than predicting no change. Barriers for electrons failed the same check (1.6 eV off, no better than no change), and oxynitrides, the interface's own dipole and the other properties are unchecked.", "properties": {"barrier for holes": {"bar": "missed, with an error in a change of 0.63 eV, where 0.5 was allowed and predicting no change gives 1.03", "least_change_taken_as_resolved": "0.65 eV"}}, "failed": {"barrier for electrons": "an error in a change of 1.63 eV, against a bar of 0.50 and 1.60 for predicting no change"}}, "known_limit": "Against 12 measured cases on GaN and SiC, ten of this method's conduction edges were within about 0.8 eV, as often high as low. MgO's was about 3 eV too low, and that of an oxide of Al and Ti 1.5 eV too high. So a change in the barrier for electrons between insulators was no better than predicting none.", "caveats": ["By our own rule, a cell is partly crystallised if its cations' strongest Bragg peak is over half a perfect crystal's. Glassy ones have 0.15 to 0.4 of it, and some lie between.", "The hybrid's gaps of these glasses can miss those of real films by about 2 eV either way. Silica's is 9.9 eV against a measured 8.9 (Afanas'ev and Stesmans, 2000), and MgO's barriers on GaN are 2.3 eV for holes and 0.1 for electrons, against a measured 1.2 and 2.8 (Supardan and colleagues, 2019)."], "quench_ps": 13.8, "partly_crystallised": false, "density_g_cm3": 2.543, "optical_permittivity_zz": 2.608, "gap_ev": {"r2scan": 4.186, "hse06": 5.177, "dielectric_dependent_pbe0": 7.169, "dielectric_dependent_pbe0_with_vibrations": 7.409}, "cations": {"Al": {"anions_around": 4.083, "median_bond_angstrom": 1.816}, "Si": {"anions_around": 4.042, "median_bond_angstrom": 1.656}}, "largest_force_left_ev_angstrom": 0.02, "structure_from_learned_potential": {"lattice_angstrom": [[11.82, 0.0, 0.0], [0.0, 11.82, 0.0], [0.0, 0.0, 11.82]], "sites_fractional": [["Al", 0.3377, 0.4841, 0.7553], ["Al", 0.739, 0.7769, 0.3542], ["O", 0.4654, 0.9762, 0.757], ["Al", 0.4581, 0.2625, 0.4094], ["N", 0.37, 0.4066, 0.3985], ["O", 0.7515, 0.545, 0.8955], ["O", 0.5165, 0.0203, 0.5419], ["Si", 0.7781, 0.1161, 0.669], ["Si", 0.5366, 0.054, 0.6757], ["O", 0.9436, 0.0396, 0.374], ["Si", 0.4564, 0.4577, 0.5111], ["O", 0.3702, 0.1562, 0.1243], ["Al", 0.9966, 0.5188, 0.6133], ["N", 0.0363, 0.3726, 0.6492], ["N", 0.3545, 0.1547, 0.453], ["N", 0.1589, 0.3032, 0.4554], ["Al", 0.6538, 0.3459, 0.6239], ["Si", 0.1575, 0.7027, 0.7508], ["N", 0.3594, 0.7037, 0.0212], ["Si", 0.7071, 0.2793, 0.2797], ["O", 0.1795, 0.0165, 0.0763], ["O", 0.9487, 0.5853, 0.9981], ["O", 0.1364, 0.0907, 0.5251], ["O", 0.6715, 0.0415, 0.7069], ["Si", 0.3895, 0.0129, 0.4877], ["Si", 0.2704, 0.8477, 0.3341], ["O", 0.1642, 0.5121, 0.3513], ["O", 0.2253, 0.7586, 0.4259], ["Al", 0.1179, 0.7476, 0.5284], ["O", 0.2734, 0.639, 0.7958], ["O", 0.0745, 0.9886, 0.7596], ["Al", 0.4025, 0.8319, 0.0947], ["Al", 0.5134, 0.1497, 0.1682], ["O", 0.1765, 0.2295, 0.0393], ["O", 0.0278, 0.8085, 0.0966], ["Al", 0.8915, 0.8932, 0.5853], ["O", 0.5747, 0.1969, 0.0432], ["O", 0.9579, 0.5384, 0.2497], ["Si", 0.1433, 0.3236, 0.7266], ["Si", 0.0292, 0.539, 0.3629], ["O", 0.5048, 0.8172, 0.1948], ["O", 0.3521, 0.5895, 0.2188], ["O", 0.5258, 0.3351, 0.5289], ["Al", 0.9956, 0.8726, 0.818], ["O", 0.9448, 0.2239, 0.4991], ["Al", 0.433, 0.5247, 0.3132], ["O", 0.7566, 0.5667, 0.1179], ["Si", 0.025, 0.3338, 0.5107], ["O", 0.1936, 0.805, 0.6662], ["O", 0.3224, 0.1286, 0.8781], ["N", 0.0418, 0.8883, 0.5394], ["N", 0.7218, 0.417, 0.3149], ["O", 0.153, 0.9361, 0.3105], ["Si", 0.0863, 0.1358, 0.0723], ["O", 0.2058, 0.4306, 0.7778], ["Al", 0.8104, 0.5352, 0.2491], ["O", 0.1612, 0.6161, 0.0874], ["O", 0.1074, 0.226, 0.808], ["O", 0.3975, 0.5011, 0.6229], ["Al", 0.2879, 0.2861, 0.1118], ["Al", 0.3711, 0.21, 0.7712], ["Al", 0.8916, 0.0928, 0.2368], ["O", 0.4211, 0.5385, 0.8748], ["Si", 0.7064, 0.2223, 0.0219], ["O", 0.623, 0.8598, 0.3731], ["Si", 0.8679, 0.6632, 0.4876], ["Al", 0.0575, 0.6811, 0.0047], ["O", 0.0051, 0.6686, 0.4314], ["O", 0.5753, 0.4263, 0.969], ["O", 0.7525, 0.3178, 0.9348], ["O", 0.8254, 0.7982, 0.4883], ["N", 0.7673, 0.6189, 0.3912], ["O", 0.2986, 0.9735, 0.5803], ["O", 0.7613, 0.1071, 0.9735], ["N", 0.9755, 0.4584, 0.4649], ["O", 0.8315, 0.0386, 0.5555], ["N", 0.7851, 0.1709, 0.3368], ["O", 0.4108, 0.9436, 0.9967], ["O", 0.709, 0.4579, 0.5484], ["O", 0.643, 0.8834, 0.8918], ["Si", 0.8754, 0.0388, 0.0032], ["Si", 0.3793, 0.6722, 0.8877], ["N", 0.2681, 0.8052, 0.1908], ["Si", 0.8157, 0.6055, 0.0026], ["Si", 0.2779, 0.6638, 0.1317], ["Si", 0.6813, 0.5036, 0.4249], ["O", 0.0233, 0.1489, 0.1926], ["O", 0.8226, 0.7732, 0.2385], ["O", 0.3704, 0.3875, 0.0459], ["Si", 0.227, 0.388, 0.3594], ["Si", 0.5216, 0.9074, 0.2958], ["O", 0.8088, 0.7489, 0.9899], ["O", 0.8834, 0.6165, 0.6128], ["O", 0.8685, 0.8482, 0.7294], ["O", 0.4051, 0.3491, 0.8218], ["O", 0.2544, 0.245, 0.654], ["O", 0.5584, 0.2491, 0.2896], ["O", 0.8899, 0.9294, 0.9143], ["O", 0.2417, 0.3317, 0.2397], ["O", 0.4932, 0.1822, 0.6945], ["Al", 0.1611, 0.9524, 0.6353], ["Al", 0.8738, 0.8318, 0.1187], ["O", 0.75, 0.2596, 0.1487], ["N", 0.3909, 0.9204, 0.3719], ["Si", 0.2313, 0.1943, 0.5183], ["N", 0.5382, 0.5419, 0.4225], ["Al", 0.7748, 0.8421, 0.8672], ["O", 0.4579, 0.7603, 0.829], ["Al", 0.0727, 0.9912, 0.4272], ["Al", 0.5009, 0.8953, 0.8699], ["Si", 0.8623, 0.1309, 0.4476], ["Al", 0.1386, 0.8933, 0.1562], ["N", 0.0764, 0.7462, 0.8589], ["N", 0.8648, 0.9844, 0.1331], ["O", 0.7349, 0.2257, 0.6032], ["O", 0.6428, 0.3986, 0.7584], ["O", 0.8809, 0.1254, 0.7527], ["Al", 0.0127, 0.1204, 0.8183], ["N", 0.9931, 0.1098, 0.9699], ["Si", 0.6841, 0.4252, 0.8835], ["O", 0.1054, 0.6267, 0.6397], ["Si", 0.4453, 0.4135, 0.939], ["Al", 0.3185, 0.068, 0.0079], ["O", 0.5463, 0.0292, 0.2404]]}, "structure_after_r2scan": {"lattice_angstrom": [[11.71, 0.125, 0.165], [0.125, 11.913, -0.248], [0.165, -0.248, 11.737]], "sites_fractional": [["Al", 0.3308, 0.4798, 0.7575], ["Al", 0.742, 0.7786, 0.3546], ["O", 0.4677, 0.9666, 0.7515], ["Al", 0.4575, 0.26, 0.4095], ["N", 0.3715, 0.4054, 0.4006], ["O", 0.7577, 0.5359, 0.8937], ["O", 0.5203, 0.0168, 0.5381], ["Si", 0.7765, 0.1183, 0.6758], ["Si", 0.531, 0.0519, 0.6745], ["O", 0.9334, 0.0438, 0.3827], ["Si", 0.4584, 0.4562, 0.5114], ["O", 0.3708, 0.1536, 0.1174], ["Al", 0.9938, 0.5268, 0.6155], ["N", 0.0277, 0.3825, 0.6541], ["N", 0.3554, 0.155, 0.4555], ["N", 0.1591, 0.3043, 0.46], ["Al", 0.6622, 0.3449, 0.6136], ["Si", 0.1629, 0.7063, 0.7459], ["N", 0.3676, 0.7011, 0.0172], ["Si", 0.706, 0.2798, 0.281], ["O", 0.1801, 0.0153, 0.0767], ["O", 0.9573, 0.5861, 0.9874], ["O", 0.1343, 0.0922, 0.5261], ["O", 0.6643, 0.0567, 0.7146], ["Si", 0.3914, 0.0148, 0.487], ["Si", 0.2714, 0.8504, 0.3318], ["O", 0.1671, 0.509, 0.3555], ["O", 0.2286, 0.7594, 0.4196], ["Al", 0.1197, 0.7491, 0.5239], ["O", 0.2778, 0.6397, 0.7891], ["O", 0.074, 0.9951, 0.7614], ["Al", 0.4064, 0.8313, 0.0888], ["Al", 0.5132, 0.1499, 0.1648], ["O", 0.1693, 0.2294, 0.0465], ["O", 0.0305, 0.8112, 0.0964], ["Al", 0.8926, 0.8947, 0.5867], ["O", 0.5758, 0.204, 0.044], ["O", 0.9631, 0.5293, 0.2483], ["Si", 0.1295, 0.3322, 0.735], ["Si", 0.0299, 0.5353, 0.3635], ["O", 0.5123, 0.8209, 0.1836], ["O", 0.3557, 0.5915, 0.2179], ["O", 0.5312, 0.3337, 0.5261], ["Al", 0.0016, 0.8775, 0.8184], ["O", 0.946, 0.2274, 0.502], ["Al", 0.4286, 0.5257, 0.3163], ["O", 0.7648, 0.5647, 0.1154], ["Si", 0.0216, 0.3378, 0.5144], ["O", 0.1948, 0.8075, 0.6623], ["O", 0.3123, 0.1239, 0.8767], ["N", 0.0434, 0.8905, 0.5375], ["N", 0.7213, 0.419, 0.309], ["O", 0.1519, 0.9381, 0.3118], ["Si", 0.0837, 0.1339, 0.0789], ["O", 0.1962, 0.4362, 0.7869], ["Al", 0.8146, 0.5313, 0.2459], ["O", 0.167, 0.6191, 0.0819], ["O", 0.0911, 0.2403, 0.8181], ["O", 0.3953, 0.4964, 0.6263], ["Al", 0.2871, 0.2832, 0.1088], ["Al", 0.3549, 0.2079, 0.7718], ["Al", 0.8852, 0.0937, 0.2469], ["O", 0.419, 0.5331, 0.872], ["Si", 0.71, 0.2198, 0.0231], ["O", 0.6248, 0.8646, 0.3661], ["Si", 0.8657, 0.6654, 0.4888], ["Al", 0.0631, 0.6838, 0.0008], ["O", 0.0046, 0.667, 0.4312], ["O", 0.5741, 0.4247, 0.9622], ["O", 0.7586, 0.3155, 0.9418], ["O", 0.8235, 0.8005, 0.4904], ["N", 0.7663, 0.6206, 0.3913], ["O", 0.3001, 0.9791, 0.5826], ["O", 0.7599, 0.1013, 0.9707], ["N", 0.974, 0.4606, 0.4668], ["O", 0.8328, 0.0374, 0.565], ["N", 0.7775, 0.1768, 0.3475], ["O", 0.4109, 0.938, 0.9892], ["O", 0.7093, 0.4598, 0.5446], ["O", 0.6468, 0.8786, 0.8846], ["Si", 0.873, 0.0358, 0.0101], ["Si", 0.3852, 0.6689, 0.881], ["N", 0.2713, 0.8064, 0.1876], ["Si", 0.822, 0.6029, 0.9985], ["Si", 0.284, 0.6638, 0.1284], ["Si", 0.6799, 0.5071, 0.423], ["O", 0.0202, 0.1437, 0.2023], ["O", 0.8314, 0.7704, 0.2393], ["O", 0.3675, 0.3856, 0.0449], ["Si", 0.229, 0.3846, 0.3645], ["Si", 0.5244, 0.9107, 0.2885], ["O", 0.8094, 0.7448, 0.989], ["O", 0.8789, 0.6247, 0.6152], ["O", 0.8744, 0.8504, 0.7305], ["O", 0.3967, 0.3451, 0.8206], ["O", 0.242, 0.246, 0.6602], ["O", 0.5571, 0.2507, 0.2868], ["O", 0.8927, 0.923, 0.9223], ["O", 0.2471, 0.325, 0.2436], ["O", 0.4761, 0.1758, 0.6906], ["Al", 0.1609, 0.9553, 0.6333], ["Al", 0.8747, 0.8336, 0.1202], ["O", 0.7575, 0.2469, 0.1515], ["N", 0.3917, 0.9222, 0.3679], ["Si", 0.2277, 0.1947, 0.5212], ["N", 0.5349, 0.5427, 0.425], ["Al", 0.7815, 0.836, 0.8677], ["O", 0.4663, 0.751, 0.82], ["Al", 0.0651, 0.9962, 0.4289], ["Al", 0.5048, 0.8871, 0.861], ["Si", 0.8487, 0.1422, 0.4629], ["Al", 0.14, 0.8955, 0.1564], ["N", 0.0817, 0.7523, 0.8583], ["N", 0.8561, 0.9854, 0.1396], ["O", 0.7435, 0.2176, 0.5877], ["O", 0.6592, 0.3803, 0.7559], ["O", 0.876, 0.1366, 0.7604], ["Al", 0.0081, 0.1271, 0.8258], ["N", 0.9902, 0.1068, 0.9772], ["Si", 0.6911, 0.4173, 0.8831], ["O", 0.1074, 0.6304, 0.6349], ["Si", 0.4427, 0.4112, 0.936], ["Al", 0.3178, 0.0621, 0.004], ["O", 0.5447, 0.0325, 0.2375]]}, "run_times": ["r²SCAN and HSE06 on the channel's crystal in our DFT code (8 atoms): 8 s on 16 vCPUs (Intel Xeon).", "melt, quench and vibrations of the glass with PET-MAD, 6 runs (124 atoms): 2,225 to 3,241 s each on 4 vCPUs (AMD EPYC).", "r²SCAN relaxation of the glass in our DFT code, 6 runs (124 atoms): 115 to 308 s each on 16 vCPUs (AMD EPYC, Intel Xeon).", "levels of the glass in our DFT code, once with HSE06 and twice with dielectric-dependent PBE0, 6 runs (124 atoms): 202 to 381 s each on 16 vCPUs (AMD EPYC, Intel Xeon).", "melt and quench of the insulator on the channel with PET-MAD, 10 runs (293 atoms): 526 to 2,030 s each on 16 vCPUs (AMD EPYC, Intel Xeon).", "r²SCAN relaxation of the stack in our DFT code, 10 runs (389 atoms): 219 to 579 s each on 16 vCPUs (Intel Xeon)."]}